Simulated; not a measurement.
{"formula": "Hf8C2O", "space_group": "C2/m", "property": "plasma frequency and Fermi velocity", "method": {"name": "r²SCAN", "program": "The DFT code and BoltzTraP2 26.3.1", "known_error": "In our tests on 28 metals, its plasma frequencies missed the measured ones by 13% in the median and were mostly too high, most of all in the magnets Fe and FeSn, at 1.7 and 2.6 times the measured."}, "notes": ["BoltzTraP2 interpolated the bands from 788 irreducible k-points. The sums over the Fermi surface are at 300 K, without spin–orbit coupling. The plasma frequency is Drude's, unscreened. All electrons are taken to have one mean free path λ, which isn't calculated. Correlations that make electrons heavier are left out."], "values": {"plasma_frequency_eV": 2.21, "rms_fermi_velocity_1e5_m_per_s": 2.96, "resistivity_times_mean_free_path_1e-16_ohm_m2": 33.5, "lowest_plasma_frequency_eV": 1.83, "highest_plasma_frequency_eV": 2.68, "resistivity_times_mean_free_path_along_best_axis_1e-16_ohm_m2": 27.3, "resistivity_times_mean_free_path_along_worst_axis_1e-16_ohm_m2": 41.3}, "structure": {"cell": {"a": 10.23, "b": 7.636, "c": 4.873, "beta": 90.62}, "sites": [["Hf", "4i", 0.1752, 0, 0.7378], ["Hf", "4i", 0.3899, 0, 0.2471], ["Hf", "8j", 0.105, 0.2114, 0.2421], ["C", "4i", 0.3871, 0, 0.7451], ["O", "2a", 0, 0, 0]], "relaxed_in": "r²SCAN", "starting_structure": "a calculated one from the Alexandria database"}, "ground_state": {"method": "r²SCAN", "program": "dft", "energy_above_hull_meV_per_atom": 84, "magnetic_order": "none"}, "notes_on_the_results": {"notes": ["The plasma frequency is 2.68 eV at 10° from a, 2.05 at 10° from the normal to the ab plane and 1.83 along b, with a root mean square of 2.21. On their own k-mesh, these sums have 0.37 states per eV and atom at the Fermi level.", "The resistivity times λ is 27.3 × 10⁻¹⁶ Ω m² at 6° from a, 34.9 at 6° from the normal to the ab plane and 41.3 along b, with a harmonic mean of 33.5."]}, "run_times": {"this_property": ["r²SCAN single point with band energies, 5 runs (11 atoms, 240 k-points): from 15 s (bands at 109 k-points) to 32 s (bands at 788 k-points) on 16 vCPUs (AMD EPYC), summing to 2.2 min.", "BoltzTraP2, band interpolation and Boltzmann transport, 3 runs (11 atoms, 7 bands): from 3 s (109 irreducible k-points) to 6 s (788 irreducible k-points) on 4 vCPUs (AMD EPYC), summing to 12 s.", "Together these used 36 vCPU-minutes."]}}